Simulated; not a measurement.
{"formula": "CaLa2GeN", "space_group": "P4/mmm", "property": "optical response and colour of a metal", "method": {"name": "r²SCAN", "program": "dft", "known_error": "In our tests on 21 metals, its reflectance near 633 nm missed the measured one by 4 percentage points in the median, but by 19 to 28 in copper, TiN and AuAl₂, and in an earlier test by 38 in VN."}, "notes": ["The spectrum is that of independent particles, without local fields or spin–orbit coupling. The free electrons' damping isn't calculated, but taken as 0.1 eV. The transitions between bands are smeared by 0.1 eV, and their lifetimes, which would smooth peaks and dips, are left out.", "A reflectance is a flat surface's at normal incidence, and the colour is that of its mirror reflection in daylight. They and ε are means over polarisations. The film is free-standing and has that mean ε, and the sunlight is AM1.5G. The sphere is far smaller than the wavelength, and a value for a range is a mean over photon energy.", "r²SCAN misplaces the f levels of La, so the transitions from or to them are unreliable.", "The lowest plasmon is taken as the first energy at which ε₁ rises through zero with an ε₂ under 2, or under 5 if that zero is sharp. The strongest peak of energy loss can lie far higher."], "structure": {"cell": {"a": 5.026, "c": 4.811}, "sites": [["Ca", "1a", 0, 0, 0], ["La", "2e", 0, 0.5, 0.5], ["Ge", "1c", 0.5, 0.5, 0], ["N", "1b", 0, 0, 0.5]], "relaxed_in": "r²SCAN", "starting_structure": "a calculated one from the Alexandria database"}, "values": {"unscreened_plasma_energy_of_free_electrons_eV": 3.37, "least_unscreened_plasma_energy_over_polarisations_eV": 3.21, "polarisation_of_plasmon_and_onset": "none, as they are those of the mean ε", "lowest_plasmon_eV": 7.02, "interband_onset_eV": null, "reflectance_percent": {"450 nm": 43, "550 nm": 39, "633 nm": 38, "650 nm": 37}, "permittivity_at_633_nm": {"ε1": 8.5, "ε2": 11}, "interband_ε2": {"0.5 eV": 16, "0.75 eV": 12, "1 eV": 9.3, "1.25 eV": 6.9, "1.5 eV": 7.1, "2 eV": 11, "3 eV": 13, "5 eV": 8.1}, "colour_CIELAB": {"L*": 69, "a*": 1, "b*": -4, "C*": 4}, "sunlight_absorbed_by_an_opaque_piece_percent": 59, "daylight_through_a_10_nm_film_percent": 35, "width_of_hyperbolic_range_eV": 0.0, "absorption_of_a_small_sphere_in_water_um2_per_um3": {"400 to 700 nm": 13, "700 to 1350 nm": 9.0}, "mean_interband_ε2_from_800_to_2500_nm": 9.5}, "ground_state": {"method": "r²SCAN", "program": "dft", "energy_above_hull_meV_per_atom": 33, "magnetic_order": "none"}, "notes_on_the_results": {"notes": ["The free electrons' plasma energy is 3.37 eV (3.4 across c and 3.2 along c). The mean ε₁ first rises through zero at 1.11 eV, but with an ε₂ of 8.3 that is too damped to count as a plasmon. The lowest zero that is sharp, or has little loss, is the plasmon at 7.02 eV. By axis, the lowest plasmons are: 7.02 eV (a zero at 1.12 eV is too damped) across c and 7.01 eV (a zero at 1.09 eV is too damped) along c.", "Up to 8 eV, the mean ε₂ of the transitions between bands has a local peak of 14 at 2.7 eV. It is already over 1 at 0.3 eV, the lowest energy that is looked at, so no onset is given. A clear window, in which it stays under 1 just above the plasmon, is looked for only where the plasmon lies under 5 eV.", "Between 0.5 and 5 eV, a small sphere of it in water absorbs with its most prominent peak at 1.11 eV, where its cross-section for each volume is 12 μm² per μm³ and ε is −0.34 + 8.3i for the polarisation that absorbs most. By 5 eV that cross-section has risen further, to 58. The sphere's plasmon needs ε₁ near −3.5 and a small ε₂.", "From 4.64 eV to 5.06 eV, ε₁ is negative for one polarisation and positive for another, and that is the widest of several such stretches. But to count as hyperbolic it has to be larger in size than ε₂ in both, and no such range is 0.05 eV wide. Within that stretch it comes nearest at 4.92 eV, where ε is 1.4 + 7.6i across c and −2.2 + 6.8i along c."]}, "run_times": {"this_property": ["r²SCAN single point with independent-particle optics (5 atoms, 490 k-points, 245-point k-mesh for the optics, 94 bands, k·p interpolation between the k-points): 34 s on 4 vCPUs (AMD EPYC)."]}}